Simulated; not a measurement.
{"formula": "CeVAsO", "space_group": "P4/nmm", "property": "relaxed structure and formation energy", "method": {"name": "r²SCAN", "program": "dft", "known_error": "On magnetic metals in our tests, it missed measured formation enthalpies by 0.08 eV per atom and volumes by 2% on average. Its competing phases and elements may have used any of our builds. Put on one zero, their energies agreed within 0.13 meV per atom in nine of ten, but about one magnetic run in fifty ended in another state."}, "notes": ["The hull is built from a list of measured and predicted phases of these elements, in the same method. Most of those were relaxed by a learned potential and then loosely by DFT, which in a few left the potential's cell as it was.", "In our tests the cohesive energies of 22 transition metals missed by 0.4 eV per atom on average, and a compound carries its elements' errors in proportion.", "The states at the Fermi level are averaged over about 0.1 eV.", "The formation energy is relative to fcc Ce, bcc V, black As (not its usual form) and O₂ molecules.", "Our list of phases has no other structure of this formula, so none was compared.", "r²SCAN leaves the 4f electron of trivalent Ce at the Fermi level, which can make an insulator a metal. A partly filled 4f shell has several states in r²SCAN, and a calculation can end in one that is up to 0.1 eV per atom above the lowest.", "r²SCAN can give a metal moments that are too large, or that the real one lacks, and can choose the wrong order.", "The moment on Ce is the spin alone, without the orbital moment, which opposes the spin and is usually larger."], "caution": "Some of these results are doubtful; see the notes after them.", "structure": {"origin_choice": 2, "cell": {"a": 3.879, "c": 9.093}, "sites": [["Ce", "2c", 0.25, 0.25, 0.3598], ["V", "2a", 0.75, 0.25, 0], ["As", "2c", 0.25, 0.25, 0.8221], ["O", "2b", 0.75, 0.25, 0.5]], "relaxed_in": "r²SCAN", "before_relaxation": {"source": "a calculated one from the Open Quantum Materials Database", "space_group": "P4/nmm", "origin_choice": 2, "cell": {"a": 4.168, "c": 9.025}, "sites": [["Ce", "2c", 0.25, 0.25, 0.369], ["V", "2a", 0.75, 0.25, 0], ["As", "2c", 0.25, 0.25, 0.8289], ["O", "2b", 0.75, 0.25, 0.5]]}}, "values": {"formation_energy_eV_per_atom": -2.098, "energy_above_hull_meV_per_atom": 0, "cohesive_energy_eV_per_atom": 5.69, "band_gap_eV": 0.0, "states_at_fermi_level_per_eV_per_atom": 0.56, "unenhanced_sommerfeld_coefficient_mJ_per_K2_per_mol_of_atoms": 1.32, "density_g_per_cm3": 6.84, "volume_Å3_per_atom": 17.1, "magnetic_order": "ferrimagnetic", "kind_of_order_is_decided_in_this_method": true, "net_moment_μB_per_formula_unit": 0.03, "dimensions_of_bonding": 3, "is_polar": false, "nearest_neighbours_Å": {"Ce–O": 2.32, "V–As": 2.53}, "neighbours": {"Ce": "4 O at 2.32 Å and 4 As at 3.20 Å [CeO₄As₄ square antiprism]", "V": "4 As at 2.53 Å and 4 V at 2.74 Å [VAs₄ tetrahedron, angles 100 to 114°]", "As": "4 V at 2.53 Å and 4 Ce at 3.20 Å", "O": "4 Ce at 2.32 Å"}, "shortest_distances_of_other_pairs_Å": {"Ce–Ce": 3.74, "Ce–V": 3.8}, "lowest_mixture_of_other_formulas": [{"formula": "Ce7O12", "space_group": "R-3", "share_of_atoms": 0.396, "formation_energy_eV_per_atom": -3.749, "structure_is_from": "the Materials Project"}, {"formula": "V4As3", "space_group": "C2/m", "share_of_atoms": 0.263, "formation_energy_eV_per_atom": -0.629, "structure_is_from": "the Materials Project"}, {"formula": "CeAs", "space_group": "Fm-3m", "share_of_atoms": 0.208, "formation_energy_eV_per_atom": -1.752, "structure_is_from": "the Materials Project"}, {"formula": "V3As", "space_group": "Pm-3n", "share_of_atoms": 0.133, "formation_energy_eV_per_atom": -0.527, "structure_is_from": "the Materials Project"}], "energy_above_that_mixture_meV_per_atom": -14}, "notes_on_the_results": {"notes": ["DFT reaches this structure both by itself and after a learned potential has taken the relaxation's first steps. No distortion of lower symmetry was looked for, except any that an order of spins or orbitals brings, so the crystal may be unstable against one.", "Through its 4 As and 4 O, Ce shares faces with 4 Ce, edges with 4 Ce and 4 V, and corners with 4 Ce and 8 V. Through its 4 As, V shares edges with 4 Ce and 4 V, and corners with 8 Ce and 4 V (V–As–V 100°).", "The relaxed crystal is itself among the listed phases, one from OQMD.", "In its magnetic order, a distortion strains the crystal by up to 0.3%, which is averaged out in the structure that is given."]}, "run_times": {"relaxation_and_ground_state": ["The learned potential PET-OMat, first guess at the structure, which DFT may not use (8 atoms): 7 s on 4 vCPUs (Intel Xeon).", "r²SCAN single point, 9 runs: from 7 s (8 atoms, 256 k-points, light settings) to 36 s (8 atoms, 648 k-points, spin-polarised) on 4 vCPUs (Intel Xeon), summing to 3.5 min.", "r²SCAN single point, 8 runs (spin-polarised): from 19 s (16 atoms, 128 k-points, light settings) to 3.9 min (32 atoms, 256 k-points) on 16 vCPUs (Intel Xeon), summing to 8.3 min.", "r²SCAN relaxation, 4 runs (spin-polarised): from 16 s (8 atoms, 294 k-points, 5 steps) to 2.1 min (32 atoms, 72 k-points, 6 steps) on 16 vCPUs (Intel Xeon), summing to 3.8 min.", "r²SCAN relaxation (8 atoms, 100 k-points, spin-polarised, 2 steps): 17 s on 4 vCPUs (Intel Xeon).", "r²SCAN single point, 6 runs (8 atoms, spin-polarised): from 47 s (64 k-points) to 3.0 min (196 k-points, light settings) on 4 vCPUs (Intel Xeon), summing to 9.2 min.", "r²SCAN single point, 2 runs (16 atoms, spin-polarised, light settings): 30 s (108 k-points) and 4.1 min (128 k-points) on 16 vCPUs.", "r²SCAN relaxation (8 atoms, 100 k-points, spin-polarised, 7 steps): 2.2 min on 4 vCPUs (Intel Xeon).", "r²SCAN single point with band energies (32 atoms, 256 k-points, bands at 104 k-points, spin-polarised): 2.9 min on 16 vCPUs (Intel Xeon).", "Together these used 6.3 vCPU-hours."]}}